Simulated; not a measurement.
{"film": "amorphous InGaZnO₄ of low density (5.53 g/cm³)", "defect": "one added H", "method": "Plane-wave PAW DFT in VASP 6.6.1, with the potentials In_d, Ga_d_GW, Zn, O and H, at 450 eV, in a periodic amorphous cell of about 72 metal atoms, made self-consistent at the one k-point (¼, ¼, ¼). Each run begins with a rough one in PBEsol, which in a charged cell gives a BRMIX warning, as it starts from neutral atoms. Every run is a single point at a structure that r²SCAN relaxed in our DFT code, in a cell that a learned potential had quenched. A defect's structure is a minimum from a search about one site. It needn't be the lowest there, nor its charge the stable one. The cell has one defect for about 100 O, and a uniform background cancels any charge. Its O are matched to the perfect film's by the least movement, which also names any vacant site, and a distance from the defect is from the nearest of that site and its H. The O K edge is the absorption of X-rays by one O's 1s electron, in the dipole approximation, as the mean of three polarisations. The cell is made self-consistent, without spin, with a whole 1s electron or half of one taken from that O and from the cell, in the meta-GGA r²SCAN or LAK. With that density held, the empty levels are found at four special k-points. A line's energy is its level, plus the cost in total energy of the whole hole in the same functional, plus one constant for each method, which puts crystalline ZnO's highest peak at 537.6 eV, the median of seven published spectra, which span 1.1 eV. Lines are Gaussians, 1 eV wide at half height, and there are no vibrations or excitations of a second electron. Everything is for 528 to 548 eV. The edge is where the cross-section first reaches 0.25 Mb, the mean energy is weighted by it, and a peak is a maximum that stands out by 3% of the highest. An initial-state shift is the depth of r²SCAN's 1s level with no hole, less the mean in the perfect cell. For that, the levels of the half of the atoms that lie furthest from the defect are aligned with the perfect cell's. The O is the hydroxyl's, or at a vacancy the one within 4 Å whose level the vacancy changes most, up or down. It's compared with the O at the same site of the perfect film. A film's spectrum would be the mean over all its O. The initial-state shifts aren't corrected for the charged defect's periodic images or background. In, Ga and Zn count as bonded to O within 2.65, 2.35 and 2.5 Å, and to H within 2.45, 2.2 and 2.25, and H to O within 1.3.", "film's_making": "The film is modelled by 8 cubic, periodic and stoichiometric cells of 168 atoms, with no surface and no hydrogen of their own. A learned potential cooled each from a melt, at 10 K/ps from 1,900 to 700 K, in a swollen box that it then released, which left it less dense, with wider voids. r²SCAN relaxed the cells to zero pressure, though a cube keeps a shear stress of about 1 GPa, and aged them: it put a vacancy (neutral, and +2) or a proton at each O, or a hydride beside each metal atom, relaxed, undid that and relaxed again, and kept any form that was over 0.04 eV lower with no O–O or metal–metal bond. A wider search can still find lower ones. A sputtered or ALD film isn't made so, and its structure may differ.", "known_errors": "At three sites in r²SCAN with a whole hole, a 3×3×3 mesh in place of the four k-points changed the cross-section by 1% on average, and moved the edge and peaks by at most 0.1 eV, though a faint peak can come or go. No larger cell was tried, and no second code has repeated a spectrum.", "lab_check": "Six measured peaks of crystalline β-Ga₂O₃, In₂O₃ and Mg(OH)₂ were compared with our nearest ones. On the scale that we had fixed beforehand, from the highest peaks of ZnO and MgO, r²SCAN's with a whole hole were 1.0 eV off on average, or 30% of the peaks' spacing, which misses our bar of 15%. That matched different peaks of MgO, so after seeing the spectra we set the scale here on ZnO alone. On it the miss is 0.5 eV (15%) with a whole hole in either functional, which is no fresh test. Half a hole does as well on the oxides, but gives no separate first peak in the hydroxide. The heights weren't checked, and we found no measured spectrum of a film like these or of a defect.", "series": "O K edges: added H atoms in amorphous InGaZnO₄ of low density (5.53 g/cm³)", "cell": {"name": "cell 5, site 152", "atoms_with_no_defect": "In24 Ga24 Zn24 O96", "side_Å": 13.09, "film's_density_g/cm³": 5.53}, "charge": "+1", "hydrogen_is": "a hydroxyl", "atoms_within_4_Å_of_the_defect_or_described_below,_by_their_numbers_in_this_cell,_xyz_in_Å": "H 168: 0.00 0.00 0.00; O 140: 0.75 -0.47 0.38; O 76: 0.00 -0.82 -2.31; O 165: -2.38 0.72 0.76; Zn 50: 2.56 0.49 0.23; In 1: 0.90 -2.43 -0.73; In 5: 0.84 -0.98 2.54; O 152: -1.03 -2.78 -0.16; O 80: 1.89 2.29 0.42; O 83: 0.04 1.15 2.90; Ga 44: 1.16 0.46 -2.99; Ga 35: 0.82 2.52 1.88; O 154: 2.62 0.53 -1.91; O 95: 0.68 2.21 -2.51; Zn 54: -2.17 0.23 2.63; In 6: -1.90 -0.49 -2.88; O 155: -1.22 -1.44 2.95; O 81: 1.74 -2.75 1.34; Zn 71: -2.31 2.65 0.46; O 85: 2.78 -0.25 2.35; Ga 26: -3.69 -0.37 0.07; In 7: -1.97 -2.88 1.64; O 86: -0.77 3.51 1.58", "about_this_form": ["The film doesn't go back once this defect is undone, so its changes include a lasting rearrangement."], "O": "atom 140", "is": "a hydroxyl's O", "neighbours_(and_how_many_O_each_metal_has)": "Zn at 2.05 Å (5 O), In at 2.22 Å (6 O), In at 2.25 Å (6 O); H at 0.967 Å", "from_the_defect_Å": 0.97, "in_the_perfect_film": "Zn at 1.89 Å (4 O), Zn at 1.94 Å (4 O), In at 2.19 Å (6 O), In at 2.21 Å (5 O)", "moved_from_there_Å": 0.28, "initial-state_shift_in_r²SCAN_eV": 0.78, "of_which_the_change_from_the_perfect_film_eV": 0.87, "absorption_in_the_perfect_film": {"cross-section_in_Mb_at_every_0.5_eV_from_528_eV": {"r²SCAN, whole hole": "0.00 0.00 0.00 0.00 0.00 0.02 0.07 0.17 0.36 0.56 0.67 0.70 0.73 0.78 0.81 0.73 0.65 0.70 0.86 0.89 0.78 0.70 0.62 0.57 0.58 0.61 0.66 0.65 0.56 0.48 0.45 0.41 0.36 0.37 0.38 0.36 0.32 0.28 0.26 0.26 0.28", "r²SCAN, half a hole": "0.00 0.00 0.00 0.00 0.01 0.05 0.13 0.24 0.39 0.54 0.62 0.68 0.79 0.83 0.79 0.74 0.72 0.83 0.96 0.96 0.90 0.84 0.78 0.76 0.75 0.75 0.78 0.78 0.70 0.65 0.59 0.51 0.49 0.49 0.47 0.42 0.36 0.32 0.30 0.30 0.33", "LAK, whole hole": "0.00 0.00 0.00 0.00 0.01 0.03 0.09 0.22 0.41 0.57 0.64 0.65 0.70 0.78 0.80 0.71 0.63 0.69 0.83 0.82 0.72 0.65 0.59 0.56 0.57 0.59 0.64 0.62 0.53 0.48 0.45 0.41 0.37 0.37 0.37 0.34 0.30 0.27 0.25 0.26 0.29"}, "peaks_in_eV_(and_Mb)": {"r²SCAN, whole hole": "534.9 (0.81), 537.3 (0.90), 541.2 (0.67)", "r²SCAN, half a hole": "534.4 (0.84), 537.2 (0.98), 541.2 (0.79)", "LAK, whole hole": "534.8 (0.80), 537.2 (0.85), 541.2 (0.65)"}, "edge_eV": {"r²SCAN, whole hole": 531.73, "r²SCAN, half a hole": 531.52, "LAK, whole hole": 531.59}, "mean_energy_eV": {"r²SCAN, whole hole": 538.64, "r²SCAN, half a hole": 538.89, "LAK, whole hole": 538.6}}, "absorption_with_the_defect": {"cross-section_in_Mb_at_every_0.5_eV_from_528_eV": {"r²SCAN, whole hole": "0.00 0.00 0.00 0.00 0.00 0.00 0.00 0.00 0.01 0.04 0.11 0.26 0.49 0.84 1.18 1.12 1.03 1.07 0.89 0.78 0.87 1.02 1.04 0.86 0.75 0.67 0.55 0.52 0.54 0.52 0.48 0.41 0.38 0.40 0.41 0.40 0.40 0.44 0.45 0.40 0.37", "r²SCAN, half a hole": "0.00 0.00 0.00 0.00 0.00 0.00 0.00 0.00 0.02 0.06 0.14 0.22 0.32 0.46 0.59 0.73 0.86 0.95 0.92 0.87 0.95 1.17 1.22 1.15 1.13 0.99 0.82 0.76 0.69 0.64 0.59 0.52 0.50 0.51 0.49 0.45 0.48 0.52 0.51 0.47 0.45", "LAK, whole hole": "0.00 0.00 0.00 0.00 0.00 0.00 0.00 0.00 0.02 0.06 0.14 0.31 0.60 0.98 1.17 1.01 0.94 0.99 0.86 0.77 0.83 0.94 0.99 0.83 0.71 0.65 0.55 0.50 0.51 0.50 0.47 0.43 0.38 0.39 0.40 0.40 0.40 0.44 0.44 0.39 0.36"}, "peaks_in_eV_(and_Mb)": {"r²SCAN, whole hole": "535.1 (1.21), 536.4 (1.08), 538.8 (1.07), 546.7 (0.46)", "r²SCAN, half a hole": "536.6 (0.95), 538.8 (1.24), 546.6 (0.52)", "LAK, whole hole": "534.9 (1.18), 536.4 (0.99), 538.9 (0.99), 546.7 (0.45)"}, "edge_eV": {"r²SCAN, whole hole": 533.46, "r²SCAN, half a hole": 533.69, "LAK, whole hole": 533.36}, "mean_energy_eV": {"r²SCAN, whole hole": 539.43, "r²SCAN, half a hole": 540.13, "LAK, whole hole": 539.37}}, "change_from_the_perfect_film_eV": {"edge": {"r²SCAN, whole hole": 1.74, "r²SCAN, half a hole": 2.17, "LAK, whole hole": 1.77}, "mean energy": {"r²SCAN, whole hole": 0.79, "r²SCAN, half a hole": 1.24, "LAK, whole hole": 0.77}}, "run_times": ["r²SCAN ground state, with core levels and field gradients, in VASP, 2 runs (168 to 169 atoms): 633 to 653 s each on 16 vCPUs (Intel Xeon).", "r²SCAN single point with a core hole, and its absorption at that density, in VASP, 2 runs (168 to 169 atoms): 1,623 to 2,211 s each on 16 vCPUs (AMD EPYC, Intel Xeon).", "r²SCAN single point with half a core hole, and its absorption at that density, in VASP, 2 runs (168 to 169 atoms): 1,819 to 2,305 s each on 16 vCPUs (AMD EPYC, Intel Xeon).", "LAK single point with a core hole, and its absorption at that density, in VASP, 2 runs (168 to 169 atoms): 2,315 to 5,286 s each on 16 vCPUs (AMD EPYC, Intel Xeon).", "LAK ground state, with core levels and field gradients, in VASP, 2 runs (168 to 169 atoms): 580 to 1,000 s each on 16 vCPUs (Intel Xeon)."]}